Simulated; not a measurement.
{"formula": "SrAgZn", "space_group": "Pnma", "property": "orbital make-up of the electronic states", "method": {"name": "r²SCAN, with Löwdin's projections of the states", "program": "our DFT code", "known_error": "In our tests on 61 crystals, our DFT code and VASP agreed within 0.05 eV on a centre and 1 point on a share nine times in ten, but another choice of orbitals often changes a share by 10 to 60% of itself, and typically moves a centre by 0.1 eV, or by 0.3 for an early metal's d and 0.7 for a metal's p."}, "notes": ["Our DFT code projects the states on free atoms' orbitals, made orthogonal by Löwdin's method, and our own script averages over energy, so counts and shares are approximate.", "A shell's centre is the mean energy of the middle 80% of its filled states, over all its element's atoms, and its marks are the means around their 10% and 90% points. Its count includes its share of the bonds, so a formally empty shell has one too.", "In our tests against measurement (in arXiv:1505.05245 and arXiv:2007.11150), r²SCAN put the d states of Zn and Cd 1.6 to 3.2 eV too high.", "Energies are from the Fermi level, and states are counted down to −12 eV, or −17 for Zn 3d. A shell may have gaps between its marks, so its centre is a mean and needn't be a level. Weight in a distant band can pull a mark far out, and the centre too.", "Densities of states are of both spins, and are converged to about 5%, except beside narrow peaks and in dips. Those at the Fermi level are averaged over about 0.1 eV, so beside a steep edge they take in its tail.", "The empty d shell of Sr is projected on for the shares, and not for the counts.", "The d shell of Sr is wide enough to take in part of the neighbours' states, so its weight at the Fermi level can be too high."], "caution": "Some of these results are doubtful; see the notes after them.", "structure": {"cell": {"a": 7.786, "b": 4.766, "c": 7.919}, "sites": [["Sr", "4c", 0.0029, 0.25, 0.2015], ["Ag", "4c", 0.3097, 0.25, 0.9128], ["Zn", "4c", 0.1844, 0.25, 0.5829]], "relaxed_in": "r²SCAN", "starting_structure": "a calculated one from the Open Quantum Materials Database"}, "values": {"filled_shells": {"Ag 4d": {"electrons_per_atom": 9.9, "centre_eV": -5.06, "lower_mark_eV": -5.6, "upper_mark_eV": -4.6}, "Zn 3d": {"electrons_per_atom": 10.0, "centre_eV": -7.43, "lower_mark_eV": -7.5, "upper_mark_eV": -7.3}}, "states_at_the_fermi_level_per_eV_per_atom": 0.56, "mean_states_per_eV_per_atom_in_ranges_from_the_fermi_level": {"−1.5 to 0 eV": 0.37, "−0.3 to 0 eV": 0.56, "0 to 0.3 eV": 0.59, "0 to 1.5 eV": 0.56}, "shares_at_the_fermi_level_percent": {"Sr 4d": 45, "Ag 4d": 2, "the rest": 53}, "states_at_the_fermi_level_per_eV_per_atom_of_its_element": {"Sr 4d": 0.76, "Ag 4d": 0.034, "Zn 3d": 0.004}}, "ground_state": {"method": "r²SCAN", "program": "our DFT code", "energy_above_hull_meV_per_atom": 14, "magnetic_order": "none"}, "notes_on_the_results": {"notes": ["Within 1.5 eV of the Fermi level the density of states, per eV and atom and averaged over about 0.1 eV, is highest (0.70) at +0.35 eV. Within 1.5 eV of the Fermi level it is lowest (0.24) at −1.15 eV.", "The rest of the states lies in shells that aren't named, such as most elements' outer s, or in no orbital, as between the atoms. At the Fermi level it is so large that the named shells are a poor description. Most metals' empty p shells aren't projected on, so their neighbours' counts and shares take in part of that weight."]}, "run_times": {"this_property": ["Our DFT code, r²SCAN single point with density of states, 2 runs (12 atoms, 200 k-points, 1,134-point k-mesh for the density of states): 35 to 49 s each on 16 vCPUs (AMD EPYC).", "Of these, the runs added for the analysis of the shells (methods run: r²SCAN) used 13 vCPU-minutes.", "Of these, the runs added for the analysis of the Fermi level (methods run: r²SCAN) used 9.3 vCPU-minutes.", "A calculation may also rest on runs that weren't added for it."]}}